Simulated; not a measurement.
{"formula": "In4SeS5", "space_group": "Pmmn", "property": "dielectric response", "method": {"name": "r²SCAN perturbation theory for the field, and r²SCAN+rVV10 finite displacements for the vibrations, at 0 K", "program": "dft", "known_error": "In our tests against measurements, in r²SCAN, electronic permittivities of main-group and closed-shell compounds were typically 4% too high (65 crystals)."}, "notes": ["In our tests on crystals that have gaps under 1.5 eV and no Pb or Bi, the electronic permittivity was up to 40% off.", "The indices and the reflectance, at normal incidence, hold well below the gap and above the vibrations, and the polarisability is by Clausius and Mossotti's relation. A single permittivity is a mean over directions, and the single index and the reflectance follow from the mean electronic permittivity. The principal indices are listed lowest first, and the birefringence is their spread.", "Tensors have x along a and y in the plane of a and b, and a Born tensor is that of the atom at its site's listed position, with a row for each direction of the field. An element's sites are numbered in the structure's order.", "The listed frequencies are harmonic, at Γ and transverse, with each degenerate set given once, and a negative one is imaginary. Stability away from Γ wasn't calculated."], "caution": "Some of these results are doubtful; see the notes after them.", "structure": {"origin_choice": 2, "cell": {"a": 7.76, "b": 10.235, "c": 6.12}, "sites": [["In", "4e", 0.25, 0.5095, 0.0135], ["In", "4f", 0.0015, 0.25, 0.5058], ["Se", "2a", 0.25, 0.25, 0.7854], ["S", "2b", 0.25, 0.75, 0.2382], ["S", "8g", 0.004, 0.5639, 0.7522]], "relaxed_in": "r²SCAN+rVV10", "starting_structure": "a calculated one from the Alexandria database"}, "values": {"static_permittivity": null, "electronic_permittivity": 7.19, "ionic_permittivity": null, "refractive_index": 2.68, "principal_refractive_indices": [2.62, 2.665, 2.757], "birefringence": 0.137, "reflectance_below_the_gap": 0.209, "electronic_polarisability_Å3_per_formula_unit": 39.1, "static_permittivity_tensor": null, "electronic_permittivity_tensor": [[6.87, 0, 0], [0, 7.1, 0], [0, 0, 7.6]], "born_charges_e": [{"site": "In1", "mean": 3.69, "tensor": [[4.15, 0, 0], [0, 3.59, 0.12], [0, 1.06, 3.33]]}, {"site": "In2", "mean": 3.18, "tensor": [[2.74, 0, 0.01], [0, 3.43, 0], [0.04, 0, 3.38]]}, {"site": "Se", "mean": -2.08, "tensor": [[-1.98, 0, 0], [0, -2.28, 0], [0, 0, -1.98]]}, {"site": "S1", "mean": -2.51, "tensor": [[-2.51, 0, 0], [0, -2.55, 0], [0, 0, -2.45]]}, {"site": "S2", "mean": -2.29, "tensor": [[-2.32, -0.02, -0.06], [0.05, -2.3, 0.98], [-0.01, 0.56, -2.24]]}], "infrared_active_frequencies_cm-1": [-34, 56, 67, 77, 82, 107, 118, 119, 129, 163, 167, 193, 212, 216, 265, 270, 283, 296, 307, 310, 313, 345], "permittivity_that_each_adds": null, "other_optical_frequencies_cm-1": [-30, 47, 50, 50, 53, 60, 68, 73, 82, 82, 92, 99, 120, 121, 129, 148, 166, 171, 177, 186, 194, 214, 214, 220, 220, 262, 269, 279, 282, 292, 313, 378, 379, 382, 386], "highest_polar_longitudinal_frequency_cm-1": 373}, "ground_state": {"method": "r²SCAN+rVV10", "program": "dft", "energy_above_hull_meV_per_atom": 69, "magnetic_order": "none"}, "notes_on_the_results": {"notes": ["The least direct gap is only 0.80 eV in r²SCAN+rVV10, whose gaps are usually too narrow, so the electronic permittivity and the figures that grow with it may be too large. In our tests r²SCAN's ε∞ was 7% above measurement in GaAs, but 29% in Cu₂O, whose band edge has d states.", "The static permittivity is too unsure to count as a result. A vibration at Γ is imaginary, at 34i cm⁻¹, so in r²SCAN+rVV10 the crystal would distort, unless zero-point motion or heat holds it. The ions' response holds only at a minimum. Moving the atoms along the vibration at 34i cm⁻¹ would lower the space group to Pmn2_1. From the electrons and the real vibrations alone, the static permittivity would be 11.1 along a, 23.0 along b and 18.6 along c, with a mean of 17.6. That leaves out a polar vibration that came out imaginary or at zero, so a real crystal's value may be far higher for a field along that vibration's dipole.", "The lowest optical vibration's kinetic energy is 88% In and 11% S, and the highest one's 92% S.", "By site, the lowest vibration's kinetic energy is 72% In1, 16% In2 and 11% S2.", "The structure's symmetry forbids piezoelectricity.", "The remaining notes are on the crystal's structure and ground state.", "At its size, the gap in r²SCAN+rVV10 is typically 20 to 40% too narrow, by our tests, and can be under half the real one."]}, "run_times": {"this_property": ["r²SCAN+rVV10 finite-difference Γ-point phonons with their ground state, 2 runs (20 atoms): 2.1 min (72 k-points) and 8.4 min (320 k-points) on 16 vCPUs (AMD EPYC).", "r²SCAN DFPT permittivity and Born charges with their ground state (20 atoms, 72 k-points, further k-points of its own for the field's response): 3.0 min on 16 vCPUs (AMD EPYC).", "Together these used 3.6 vCPU-hours."]}}